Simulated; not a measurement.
{"formula": "InAlAs2", "space_group": "R3m", "property": "Seebeck coefficient against doping and temperature", "of": {"carriers": "electrons"}, "method": {"name": "Boltzmann equation at a constant relaxation time, on r²SCAN's bands with spin–orbit coupling and without rVV10", "program": "The DFT code and BoltzTraP2 26.3.1"}, "notes": ["BoltzTraP2 interpolated the bands from 226 k-points that symmetry leaves distinct, and misses further points near the edges by about 1 meV.", "Each mass is that of one parabolic band with as many electrons and the same conductivity or Seebeck coefficient.", "The values without an axis are for grains of all orientations side by side.", "While one sign of carrier conducts, the coefficient depends on how the relaxation time changes with energy, and not on its length. The second set of values has scattering in proportion to the density of states, which in doped crystals missed measurements by more, nearly always falling short, and sometimes had the wrong sign.", "Doping only moves the Fermi level in the static crystal's bands, which is crude at 10²¹ per cm³. Phonon drag and polarons are left out, and whether the crystal can be so doped or so heated isn't calculated."], "caution": "Some of these results are doubtful; see the notes after them.", "structure": {"cell": {"a": 4.149, "c": 20.368}, "sites": [["In", "3a", 0, 0, 0], ["Al", "3a", 0, 0, 0.4989], ["As", "3a", 0, 0, 0.1293], ["As", "3a", 0, 0, 0.6186]], "relaxed_in": "r²SCAN+rVV10", "starting_structure": "a guess, made by putting other elements into another crystal's structure, and relaxing or resizing it with learned potentials"}, "values": {"net_doping_per_cm3": [1e+18, 1e+19, 1e+20, 1e+21], "seebeck_coefficient_microvolt_per_K": {"300 K": [-183, -59, -63, null], "600 K": [-284, -138, -114, null], "900 K": [-394, -234, -162, null]}, "seebeck_coefficient_with_scattering_by_density_of_states_microvolt_per_K": {"300 K": [-134, -23, 32, null], "600 K": [-212, -52, 53, null], "900 K": [-278, -100, 28, null]}, "seebeck_coefficient_by_axis_microvolt_per_K": {"a": {"300 K": [-183, -59, -61, null], "600 K": [-283, -136, -111, null], "900 K": [-390, -229, -160, null]}, "c": {"300 K": [-183, -59, -69, null], "600 K": [-286, -144, -120, null], "900 K": [-402, -243, -167, null]}}, "conductivity_over_relaxation_time_1e18_per_ohm_m_s": {"300 K": [0.31, 2.5, 13, null], "600 K": [0.27, 2.2, 12, null], "900 K": [0.21, 1.8, 12, null]}, "conductivity_over_relaxation_time_by_axis_1e18_per_ohm_m_s": {"a": {"300 K": [0.33, 2.7, 13, null], "600 K": [0.29, 2.4, 13, null], "900 K": [0.22, 1.9, 12, null]}, "c": {"300 K": [0.27, 2.2, 13, null], "600 K": [0.23, 2.0, 12, null], "900 K": [0.18, 1.6, 11, null]}}, "undoped_seebeck_coefficient_microvolt_per_K": {"600 K": -586, "900 K": -394}, "undoped_seebeck_coefficient_with_scattering_by_density_of_states_microvolt_per_K": {"600 K": -852, "900 K": -568}, "undoped_seebeck_coefficient_by_axis_microvolt_per_K": {"a": {"600 K": -512, "900 K": -335}, "c": {"600 K": -796, "900 K": -558}}, "undoped_conductivity_over_relaxation_time_1e18_per_ohm_m_s": {"600 K": 0.00013, "900 K": 0.0069}, "undoped_conductivity_over_relaxation_time_by_axis_1e18_per_ohm_m_s": {"a": {"600 K": 0.00014, "900 K": 0.0076}, "c": {"600 K": 0.0001, "900 K": 0.0055}}, "undoped_carriers_of_each_sign_per_cm3": {"600 K": 390000000000000.0, "900 K": 2.7e+16}, "fermi_level_above_the_conduction_band_bottom_eV": {"300 K": [0.03, 0.18, 0.39, null], "600 K": [-0.03, 0.14, 0.37, null], "900 K": [-0.12, 0.08, 0.32, null]}, "conductivity_mass_in_electron_masses": {"300 K": [0.091, 0.11, 0.21, null], "600 K": [0.1, 0.13, 0.23, null], "900 K": [0.14, 0.16, 0.24, null]}, "seebeck_mass_in_electron_masses": {"300 K": [0.083, 0.093, 0.47, null], "600 K": [0.096, 0.13, 0.45, null], "900 K": [0.15, 0.2, 0.49, null]}, "highest_power_factor_over_relaxation_time_1e10_W_per_m_K2_s": {"300 K": 5.8, "600 K": 22, "900 K": 49}, "doping_at_that_power_factor_per_cm3": {"300 K": 2e+20, "600 K": 3e+20, "900 K": 4e+20}, "seebeck_coefficient_at_that_power_factor_microvolt_per_K": {"300 K": -51, "600 K": -84, "900 K": -118}, "with_a_coefficient_of_at_least_100_microvolt_per_K": {"highest_power_factor_over_relaxation_time_1e10_W_per_m_K2_s": {"300 K": 1.1, "600 K": 20}, "doping_at_that_power_factor_per_cm3": {"300 K": 2e+18, "600 K": 2e+20}, "seebeck_coefficient_at_that_power_factor_microvolt_per_K": {"300 K": -133, "600 K": -101}}, "gap_of_these_bands_eV": 1.02}, "ground_state": {"method": "r²SCAN+rVV10", "program": "dft", "energy_above_hull_meV_per_atom": 25, "magnetic_order": "none"}, "notes_on_the_results": {"notes": ["The bands have a gap of 1.02 eV, against a gap of 1.12 eV without spin–orbit coupling.", "Within 0.3 eV of their bottom, the conduction bands have minima at Γ (one valley).", "The undoped values hang on the gap, and the coefficient above all on the assumption that electrons and holes have the same relaxation time. At 600 and 900 K they hold only for a perfect crystal, since a real one's defects can outnumber so few carriers. At 600 K the coefficient can be tens of μV/K off, since the sums count no state over 18 kT from the Fermi level. At 300 K the gap is too wide for the sums to give them.", "A null Seebeck coefficient at one doping is where the Fermi level would lie over 0.5 eV beyond the gap, which wasn't calculated.", "The highest power factor is sought among the dopings of 10¹⁷ to 10²¹ per cm³ that give the coefficient the carriers' own sign, and leave the Fermi level within 0.5 eV of the gap. At 600 and 900 K it is still rising at one of those limits. At 300 and 600 K its coefficient is under 100 μV/K in size, so the carriers' own conduction of heat would leave a poor thermoelectric.", "The remaining notes are on the crystal's structure and ground state.", "The crystal lies 25 meV per atom above another structure of this formula, one from Alexandria in space group I-42d.", "At its size, the gap in r²SCAN+rVV10 is typically 20 to 40% too narrow, by our tests, and can be under half the real one."], "on_the_method": {"known_error": "In our only tests with gaps over 1 eV in r²SCAN, on three oxides and TiCoSb, whose gaps reach 2.2 eV, it fell short of all 14 measured coefficients, typically by a third."}}, "run_times": {"this_property": ["r²SCAN single point, 2 runs (4 atoms): 5 s (108 k-points) and 5 s (392 k-points) on 4 vCPUs (AMD EPYC).", "r²SCAN single point with band energies, 2 runs (4 atoms, 108 k-points): 5 s (bands at 68 k-points) and 6 s (bands at 3 k-points) on 4 vCPUs (AMD EPYC).", "r²SCAN+SOC single point with band energies, 3 runs (4 atoms, 108 k-points): from 19 s (bands at 48 k-points) to 30 s (bands at 26 k-points) on 4 vCPUs, summing to 78 s.", "r²SCAN+SOC single point with band energies (4 atoms, 108 k-points, bands at 108 k-points): 13 s on 16 vCPUs (AMD EPYC).", "BoltzTraP2, band interpolation and Boltzmann transport (4 atoms, 10 bands, 226 irreducible k-points): 18 s on 4 vCPUs (Intel Xeon).", "BoltzTraP2, band interpolation and search for valleys (4 atoms, 10 bands, 226 irreducible k-points): 23 s on 4 vCPUs (Intel Xeon).", "Together these used 13 vCPU-minutes."]}}